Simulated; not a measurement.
{"formula": "LaCo2SbN", "space_group": "Cmcm", "property": "magnetic moments under pressure", "method": {"name": "r²SCAN, from cells of slightly less and more volume with the shape and atoms relaxed, at 0 K", "program": "dft", "known_error": "In our tests of r²SCAN on three strongly magnetic metals, the net moment's fall with pressure was within 12% of the measured one in two of them, but three times too small in YFe₂, and in 29 crystals whose d ln m/d ln V was 1 or more, another meta-GGA found no magnetic order in half, and typically differed by a factor of two in the rest."}, "notes": ["The values leave out spin–orbit coupling.", "The remaining notes are on the crystal's structure and ground state.", "r²SCAN can give a metal moments that are too large, or that the real one lacks, and can choose the wrong order.", "r²SCAN puts the magnetic metals Cr, Fe and Co too low in energy beside many of their compounds, so this crystal's energy above the hull may be too high."], "values": {"log_moment_slope_with_log_volume": 2.46, "hydrostatic_bulk_modulus_GPa": 116}, "structure": {"cell": {"a": 3.9, "b": 11.737, "c": 7.108}, "sites": [["La", "4c", 0, 0.4565, 0.25], ["Co", "8f", 0, 0.1522, 0.0528], ["Sb", "4c", 0, 0.7306, 0.25], ["N", "4a", 0, 0, 0]], "relaxed_in": "r²SCAN", "starting_structure": "a calculated one, made by putting other elements into a structure from the Materials Project or the Crystallography Open Database and relaxing it with the learned potential PET-OMat"}, "ground_state": {"method": "r²SCAN", "program": "dft", "energy_above_hull_meV_per_atom": 74, "magnetic_order": "antiferromagnetic"}, "notes_on_the_results": {"notes": ["With 2% less and more volume (steps of 0.02 in ln V), and the shape and atoms relaxed, in the same magnetic order, the pressure changes by +2.52 and −2.12 GPa, which is a bulk modulus of 116 GPa. Each 1% of volume changes a by 0.22%, b by 0.38% and c by 0.40%.", "The integral of the spin density's size, which is 0.65 μB per atom, changes by −4.41% when squeezed and by +5.44% when stretched, so d ln m/d ln V is 2.46."]}, "run_times": {"this_property": ["r²SCAN relaxation in a fixed cell, 8 runs (10 atoms, 540 k-points, spin-polarised): from 65 s to 2.5 min (both of those: 4 steps) on 16 vCPUs (Intel Xeon), summing to 13 min."]}}